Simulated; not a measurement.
{"formula": "La4RhPtTe2", "space_group": "P2/m", "property": "plasma frequency and Fermi velocity", "method": {"name": "r²SCAN+rVV10", "program": "The DFT code and BoltzTraP2 26.3.1", "known_error": "In our tests on 28 metals, its plasma frequencies missed the measured ones by 13% in the median and were mostly too high, most of all in the magnets Fe and FeSn, at 1.7 and 2.6 times the measured."}, "notes": ["BoltzTraP2 interpolated the bands from 1688 irreducible k-points. The sums over the Fermi surface are at 300 K, without spin–orbit coupling. The plasma frequency is Drude's, unscreened. All electrons are taken to have one mean free path λ, which isn't calculated. Correlations that make electrons heavier are left out."], "caution": "The crystal's structure or ground state is in some doubt; see the notes after the results.", "values": {"plasma_frequency_eV": 2.81, "rms_fermi_velocity_1e5_m_per_s": 3.35, "resistivity_times_mean_free_path_1e-16_ohm_m2": 23.7, "lowest_plasma_frequency_eV": 2.73, "highest_plasma_frequency_eV": 2.95, "resistivity_times_mean_free_path_along_best_axis_1e-16_ohm_m2": 22.2, "resistivity_times_mean_free_path_along_worst_axis_1e-16_ohm_m2": 25.9}, "structure": {"cell": {"a": 7.417, "b": 4.27, "c": 8.036, "beta": 107.65}, "sites": [["La", "2m", 0.257, 0, 0.7868], ["La", "2n", 0.233, 0.5, 0.2115], ["Rh", "1a", 0, 0, 0], ["Pt", "1e", 0.5, 0.5, 0], ["Te", "1f", 0, 0.5, 0.5], ["Te", "1g", 0.5, 0, 0.5]], "relaxed_in": "r²SCAN+rVV10", "starting_structure": "a calculated one from the Alexandria database"}, "ground_state": {"method": "r²SCAN+rVV10", "program": "dft", "energy_above_hull_meV_per_atom": 46, "magnetic_order": "none"}, "notes_on_the_results": {"notes": ["The plasma frequency is 2.95 eV along b, 2.74 along a and 2.73 normal to the ab plane, with a root mean square of 2.81. On their own k-mesh, these sums have 0.81 states per eV and atom at the Fermi level.", "The resistivity times λ is 22.2 × 10⁻¹⁶ Ω m² normal to the ab plane, 23.4 along b and 25.9 along a, with a harmonic mean of 23.7.", "The remaining notes are on the crystal's structure and ground state.", "Spin–orbit coupling takes the ground state's density of states at the Fermi level from 0.75 to 0.59 per eV per atom. So large a change may come from a sharp peak, and is then unreliable."]}, "run_times": {"this_property": ["r²SCAN+rVV10 single point with band energies, 7 runs (8 atoms, 200 k-points): from 12 s (bands at 91 k-points) to 70 s (bands at 1,688 k-points) on 16 vCPUs (AMD EPYC), summing to 3.1 min.", "BoltzTraP2, band interpolation and Boltzmann transport, 4 runs (8 atoms, 4 bands): from 3 s (91 irreducible k-points) to 14 s (1,688 irreducible k-points) on 4 vCPUs (AMD EPYC), summing to 25 s.", "Together these used 52 vCPU-minutes."]}}